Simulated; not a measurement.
{"formula": "FeGeO3", "space_group": "C2/c", "property": "relaxed structure and formation energy", "method": {"name": "r²SCAN+U (U = 2.5 eV on Fe)", "program": "dft", "known_error": "On oxides and halides with a U in our tests, it missed measured formation enthalpies by 0.03 eV per atom and volumes by 1% on average. Its competing phases and elements may have used any of our builds. Put on one zero, their energies agreed within 0.13 meV per atom in nine of ten, but about one magnetic run in fifty ended in another state."}, "notes": ["A learned potential took the relaxation's first steps, and DFT finished it. No distortion of lower symmetry was looked for, except any that an order of spins or orbitals brings, so the crystal may be unstable against one.", "The hull is built from a list of measured and predicted phases of these elements, in the same method. Most of those were relaxed by a learned potential and then loosely by DFT, which in a few left the potential's cell as it was.", "The energies of the metals with a U, and of O₂, F₂ and Cl₂, each have a shift that is fitted to measured formation enthalpies.", "A label such as Fe1 counts that element's sites, in the structure's order.", "The formation energy is relative to Fe's fitted energy, diamond Ge and O₂'s fitted energy.", "Its gap is called direct or indirect in the zone of the magnetic cell, which is twice as large as the crystal's primitive cell and folds its bands.", "In our tests on oxides, the gap in r²SCAN with a U missed measured ones by 0.5 eV on average, and was about as often too wide as too narrow.", "r²SCAN+U can choose the wrong magnetic order, or give one to a crystal that really has none."], "caution": "Some of these results are doubtful; see the notes after them.", "values": {"formation_energy_eV_per_atom": -1.77, "energy_above_hull_meV_per_atom": 8, "band_gap_eV": 1.22, "gap_is_direct": true, "least_direct_gap_eV": 1.22, "density_g_per_cm3": 5.11, "volume_Å3_per_atom": 11.48, "magnetic_order": "antiferromagnetic", "kind_of_order_is_decided_in_this_method": true, "net_moment_μB_per_formula_unit": 0.0, "dimensions_of_bonding": 3, "is_polar": false, "nearest_neighbours_Å": {"Ge–O": 1.72, "Fe–O": 2.03}, "neighbours": {"Fe1": "6 O (2 at 2.11, 2 at 2.14 and 2 at 2.18 Å) [FeO₆ octahedron, angles 80 to 97°]", "Fe2": "6 O (2 at 2.03, 2 at 2.17 and 2 at 2.33 Å) [FeO₆ octahedron, uneven bonds, angles 81 to 100°]", "Ge": "4 O (1 at 1.72, 1 at 1.74 and 2 at 1.80 Å) [GeO₄ tetrahedron, angles 106 to 119°]", "O1": "1 Ge at 1.72 Å and 2 Fe at 2.03 and 2.11 Å", "O2": "1 Ge at 1.74 Å and 3 Fe (1 at 2.14, 1 at 2.17 and 1 at 2.18 Å)", "O3": "2 Ge at 1.80 Å (119° apart) and 1 Fe at 2.33 Å"}, "shortest_distances_of_other_pairs_Å": {"Fe–Fe": 3.08, "Ge–Ge": 3.11, "Fe–Ge": 3.3}, "lowest_mixture_of_other_formulas": [{"formula": "Fe2GeO4", "space_group": "Fd-3m", "share_of_atoms": 0.7, "formation_energy_eV_per_atom": -1.718, "structure_is_from": "the Materials Project"}, {"formula": "GeO2", "space_group": "P4_2/mnm", "share_of_atoms": 0.3, "formation_energy_eV_per_atom": -1.917, "structure_is_from": "the Materials Project"}], "energy_above_that_mixture_meV_per_atom": 8}, "measured": ["Measured at 50 K: a = 9.784 Å, b = 9.135 Å, c = 5.193 Å and β = 101.75° (Redhammer et al., American Mineralogist, 2012; COD 9016139). The relaxed volume is 1.0% larger. In the measured cell, the relaxed fractional coordinates put every atom within 0.02 Å of its measured place.", "The measured magnetic order is antiferromagnetic, at 4 K, by neutron diffraction, on a powder (Redhammer et al., American Mineralogist, 2012).", "The measured Néel temperature is about 45 K, by neutron diffraction, on a powder (Redhammer et al., American Mineralogist, 2012).", "A real order can be non-collinear, or repeat over a longer distance than any of the few arrangements that are calculated.", "Measured: volume 11.40 Å³/atom (diffraction).", "Measured: volume 11.36 Å³/atom (diffraction)."], "structure": {"cell": {"a": 9.823, "b": 9.163, "c": 5.211, "beta": 101.79}, "sites": [["Fe", "4e", 0, 0.0914, 0.25], ["Fe", "4e", 0, 0.7294, 0.25], ["Ge", "8f", 0.1994, 0.4078, 0.2834], ["O", "8f", 0.1159, 0.2596, 0.1186], ["O", "8f", 0.1195, 0.09, 0.6415], ["O", "8f", 0.1413, 0.4346, 0.5851]], "relaxed_in": "r²SCAN+U (U = 2.5 eV on Fe)", "before_relaxation": {"source": "a measured one from the Crystallography Open Database", "space_group": "C2/c", "cell": {"a": 9.784, "b": 9.135, "c": 5.193, "beta": 101.75}, "sites": [["Fe", "4e", 0, 0.0914, 0.25], ["Fe", "4e", 0, 0.7294, 0.25], ["Ge", "8f", 0.1997, 0.4076, 0.2841], ["O", "8f", 0.1159, 0.2594, 0.1193], ["O", "8f", 0.1188, 0.0905, 0.6403], ["O", "8f", 0.1411, 0.4343, 0.587]]}}, "notes_on_the_results": {"notes": ["Through its 6 O, Fe1 shares edges with 5 Fe, and corners with 6 Ge. Through its 6 O, Fe2 shares edges with 3 Fe, and corners with 8 Ge. Through its 4 O, Ge shares corners with 7 Fe and 2 Ge (Ge–O–Ge 119°).", "Another structure of this formula, one built by analogy with a form of MnGeO₃, in space group P-1, lies 14 meV per atom above the crystal.", "The relaxed crystal is itself among the listed phases, one from the Materials Project, and the Materials Project or the COD lists a sample in its space group.", "Occupations of the d shells' natural orbitals, out of 1 for each spin, with U = 2.5 eV on Fe: Fe1, majority 1.00 × 3, 0.99 × 2 and minority 0.98, 0.10 × 2, 0.03 × 2; Fe2, majority 1.00 × 3, 0.99 × 2 and minority 0.99, 0.13, 0.06, 0.04, 0.03.", "The electrons with a U may settle in several states, and this is the lowest that a search found in this cell."]}, "run_times": {"relaxation_and_ground_state": ["r²SCAN+U single point (20 atoms, 40 k-points, spin-polarised): 45 s on 4 vCPUs (AMD EPYC).", "r²SCAN+U search for the lowest filling of the orbitals, 2 runs (spin-polarised, light settings): 26 s (40 atoms, 6 k-points) and 62 s (20 atoms, 12 k-points) on 4 vCPUs (AMD EPYC).", "r²SCAN+U single point, 12 runs: from 10 s (20 atoms, 48 k-points, light settings) to 31 s (20 atoms, 48 k-points, spin-polarised, light settings) on 4 vCPUs, summing to 4.5 min.", "r²SCAN+U single point, 19 runs (spin-polarised): from 11 s (40 atoms, 24 k-points, light settings) to 34 s (40 atoms, 90 k-points) on 16 vCPUs (AMD EPYC), summing to 4.9 min.", "r²SCAN+U relaxation (20 atoms, 90 k-points, spin-polarised, 6 steps): 20 s on 16 vCPUs (AMD EPYC).", "r²SCAN+U single point with band energies, 2 runs (40 atoms, 90 k-points, spin-polarised): 31 s (bands at 25 k-points) and 70 s (bands at 81 k-points) on 16 vCPUs (AMD EPYC).", "Together these used 2.3 vCPU-hours."]}}